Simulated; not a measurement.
{"formula": "LaFe4Sb12", "space_group": "Im-3", "property": "the elastic constants, and the bulk, shear and Young's moduli", "method": {"name": "small strains, starting from the crystal as relaxed in RPBE", "program": "our DFT code", "run_in": "RPBE", "as_run": ["Our DFT code strained the relaxed crystal, in RPBE."], "in_general": "The cell is strained slightly along each independent direction, its atoms are relaxed, and the elastic constants are read from the stresses, in the ground state's own method and magnetic order. The moduli are Hill's means for a dense polycrystal at 0 K. They say how a perfect crystal gives at first, and nothing of when it yields or breaks. Our DFT code, VASP or ABINIT gives the forces and stresses, and our own scripts fit the constants to them. Outside our DFT code they also relax the atoms, and they correct VASP's stress for its cutoff."}, "notes": ["Our DFT code strained the relaxed crystal, in RPBE."], "values": {"bulk_modulus_in_GPa": 80, "shear_modulus_in_GPa": 54, "Young's_modulus_in_GPa": 133}, "structure": {"cell": {"a": 9.261}, "sites": [["La", "2a", 0, 0, 0], ["Fe", "8c", 0.25, 0.25, 0.25], ["Sb", "24g", 0, 0.1625, 0.3351]], "relaxed_in": "RPBE", "starting_structure": "a calculated one from the Materials Project"}, "notes_on_the_results": {"notes": ["Elastic constants in GPa (atoms relaxed under strains of about 2%): C₁₁ = 178, C₁₂ = 31.3, C₄₄ = 44.4.", "A polycrystal, by Hill's mean: bulk modulus 80.2 GPa, shear modulus 54.4 GPa, Young's modulus 133 GPa, Poisson's ratio 0.22."]}, "run_times": {"this_calculation": ["Our DFT code, RPBE relaxation in a fixed cell for the elastic constants, 3 runs (17 atoms, 9×9×9 k-mesh, spin-polarised): from 55 s (3 steps) to 14 min (5 steps) on 16 vCPUs (AMD EPYC), summing to 25 min."]}}